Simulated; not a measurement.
{"step": "SiH2Cl2* → SiHCl2* + H*", "face": "IrSi(011)", "about": "Part of a network of reactions for the thermal atomic layer deposition of IrSi on itself. The slab was cut from the crystal at rev-vdW-DF2's lattice (a = 5.556, b = 3.295, c = 6.265 Å), and is 7.4 Å thick, with its lowest 50% of atoms held and Si outermost. In rev-vdW-DF2 it had the lowest surface energy, by only 1 to 3%, of 38 endings of 9 low-index faces that aren't polar, each in its smallest cell, at chemical potentials midway between those of the film's equilibria with its two neighbouring solids. In rev-vdW-DF2's tests of this slab with Cl, CO and an adatom, a finer k-mesh than the energies' moved an energy of adsorption by up to 0.03 eV (1.6%), and more held layers by 0.07 eV (4.1%), where the percentages are of those energies' mean size.", "method": "Plane-wave PAW DFT in our DFT code. rev-vdW-DF2 made the structures and vibrations, from starts that learned potentials proposed, and r²SCAN+rVV10, optB88-vdW and RPBE are single points on those structures. optB88-vdW is close kin to rev-vdW-DF2, so their agreement shows little, and RPBE has no dispersion, so it binds large fragments too weakly. A star marks what is adsorbed. Each fragment is alone in its cell on a clean face, where a film that grows is crowded and rough. Energies are electronic, with no zero-point energy unless they say so. The slab is Ir48Si48, with its lowest 48 atoms held, in a cell of 1.57 nm² by 25 Å, with a dipole correction. Its k-mesh is 2×2 shifted for structures and 2×2 shifted for energies, which are extrapolated from a Gaussian smearing of 0.2 eV. Each energy had a search for lower electronic states. rev-vdW-DF2's also tested for a magnet, and the other methods have spin only where it found one. Wavenumbers are with the slab held still, so by the reduced mass the stretch of a bond to one of its atoms is too low, by up to about half where that atom is much the lighter. Reactants and products are each at their lowest found, and apart, from runs that aren't among those timed here. For a metal complex that any cycle doses, a whole silane, H2, O2, O3 and N2O, that is only among the forms in which it lands from the gas. Free molecules and solids were relaxed in rev-vdW-DF2 too, in cells and meshes of their own, and each method has one cutoff for them and the slab. Atoms count as bonded within 1.22 times the sum of their covalent radii plus 0.1 Å, and hollows of different stacking aren't told apart.", "search": "The learned potential PET-MAD began 18 scans and 40 guesses with the bonds half made, and refined the lowest, which it also tried at 24 other places. Another learned potential climbed from 32 copies of the lowest tops. DFT tried 3 of the lowest paths, and a lower one may exist. Moves between sites and conformers are taken to be faster than the step. One calculator jumped between all these structures, which is the likely cause of any warning on its trajectory's energy.", "known_errors": ["Against 15 barriers of small molecules on Ru, Rh, Ir and NiAl, derived from measurements (three are those of functionals that match molecular beams, one of them RPBE), the mean absolute error was 0.41 eV (46% of the mean size) in rev-vdW-DF2, 0.50 (55%) in r²SCAN+rVV10, 0.35 (39%) in optB88-vdW and 0.16 (18%) in RPBE. On average rev-vdW-DF2 put the 7 from the gas 0.56 eV (77%) too low, the 5 splittings on the surface 0.29 eV (31%) too low and the 3 recombinations 0.28 eV (22%) too high. In rev-vdW-DF2, 29 differences between them of over 0.2 eV (0.87 on average) were 58% off, and 86% had the right sign. So rev-vdW-DF2 missed our pass mark (0.2 eV and 25%, with differences under 50% off and 85% right in sign). RPBE met it. Trends between faces are barely tested. No measured case had a halogen, a precursor or a large ligand, or was on Mo or a silicide.", "A random 162 steps were searched again on PET-MAD alone, about three times as hard and from another seed. In rev-vdW-DF2 its top was over 0.1 eV lower (about 14% of a typical barrier) in 24, and that much higher in 11. Only 10 of the lower ones were converged saddles that lead to the products, and those were at most 0.5 eV lower.", "As a test of the program alone, VASP made r²SCAN+rVV10 single points on the same structures for 1099 steps of smaller fragments without spin. Its barriers differed from our DFT code's by a mean 0.004 eV (0.6% of their mean size), and by at most 0.03."], "outcome": "The top is a saddle that was converged on DFT's forces, with a negative curvature along its mode. DFT relaxations from its two sides gave the structures before and after it. Those could stop at 0.05 eV/Å, so either may be a shelf and no true minimum.", "top_above_the_reactants_eV": {"rev-vdW-DF2": 0.04, "r²SCAN+rVV10": 0.01, "optB88-vdW": 0.09, "RPBE": 0.13, "range": "0.12 eV, of values near zero (0.08 eV without RPBE)"}, "top_above_the_free_molecule_eV": {"rev-vdW-DF2": -0.41, "r²SCAN+rVV10": -0.51, "optB88-vdW": -0.39, "RPBE": 0.37, "range": "0.88 eV, 210% of their mean size (0.12 eV without RPBE)", "signs": "differ, but only by RPBE's"}, "reaction_energy_eV": {"rev-vdW-DF2": -1.63, "r²SCAN+rVV10": -1.97, "optB88-vdW": -1.38, "RPBE": -1.35, "range": "0.62 eV, 39% of their mean size (0.59 eV without RPBE)", "signs": "agree"}, "rates": {"about": "By transition-state theory, at kT/h over the highest in free energy of the top and the two sides, with no tunnelling, diffusion or count of equivalent paths. Where two fragments meet, a constant is per site, and is to be multiplied by both coverages. The adsorbate's atoms vibrate harmonically on a rigid slab, with imaginary modes and those under 50 cm⁻¹ raised to that, which understates the entropy of what is loosely bound.", "°C": [200, 300, 400], "forward": {"rev-vdW-DF2_zero_point_change_to_the_top_eV": -0.02, "rev-vdW-DF2_prefactor_over_the_top_at_300_°C_per_s": "1.4e+12", "log10_rate_constant_per_s": {"rev-vdW-DF2": [11.9, 12.0, 12.0], "r²SCAN+rVV10": [12.3, 12.2, 12.2], "optB88-vdW": [11.3, 11.5, 11.6], "RPBE": [10.9, 11.1, 11.3], "range": [1.4, 1.1, 0.9], "range_without_RPBE": [1.0, 0.7, 0.6]}}, "backward": {"rev-vdW-DF2_zero_point_change_to_the_top_eV": 0.03, "rev-vdW-DF2_prefactor_over_the_top_at_300_°C_per_s": "1.5e+13", "log10_rate_constant_per_s": {"rev-vdW-DF2": [-4.9, -1.7, 0.5], "r²SCAN+rVV10": [-8.2, -4.5, -1.8], "optB88-vdW": [-2.8, 0.0, 2.0], "RPBE": [-2.9, 0.0, 1.9], "range": [5.4, 4.5, 3.8], "range_without_RPBE": [5.4, 4.5, 3.8]}}, "from_the_gas": {"about": "Of an ideal gas that is trapped at every collision, and then either leaves or takes this step, on 15 sites a nm².", "collisions_per_site_and_s_at_10_Pa": [8000.0, 7300.0, 6700.0], "log10_chance_per_collision": {"rev-vdW-DF2": [-0.2, -0.5, -0.8], "r²SCAN+rVV10": [0.0, -0.1, -0.3], "optB88-vdW": [-0.2, -0.6, -0.9], "RPBE": [-8.0, -7.2, -6.6], "range": [8.0, 7.1, 6.3], "range_without_RPBE": [0.2, 0.5, 0.6]}}}, "in_rev-vdW-DF2": {"apart": {"SiH2Cl2*": "no bond to the slab", "SiHCl2*": "Si to 2 Ir; H to 1 Ir; Cl to 1 Si", "H*": "H to 1 Ir"}, "along_the_path": {"before": {"eV_against_the_top_on_the_structures_mesh": -0.04, "parting_Si2–H4_Å": 1.52, "bonded": "no bond to the slab"}, "top": {"eV_against_the_top_on_the_structures_mesh": 0.0, "parting_Si2–H4_Å": 1.57, "bonded": "Si to 1 Ir; H to 1 Ir"}, "after": {"eV_against_the_top_on_the_structures_mesh": -0.91, "parting_Si2–H4_Å": 2.31, "bonded": "Cl to 1 Si; Si to 1 Ir and 1 Si; H to 2 Ir"}}, "at_the_top": {"bonds_to_the_slab_Å": {"Si2–Ir(s)": [2.99], "H4–Ir(s)": [1.83]}, "own_bonds_Å": {"Cl1–Si2": 2.07, "Si2–H3": 1.49, "Si2–H4": 1.57, "Si2–Cl5": 2.07}, "bader_charge_e": -0.01, "bader_charges_e": {"Cl1": -0.73, "Si2": 2.61, "H3": -0.61, "H4": -0.54, "Cl5": -0.73}, "work_function_eV": {"clean": 4.95, "with_it": 4.74}, "d_band_centre_of_the_bonded_atoms_when_clean_eV": -2.14, "largest_move_of_a_slab_atom_Å": 0.15, "wavenumbers_cm-1": "91i 22 32 38 101 125 184 415 464 529 654 760 1149 1599 2171", "structure_Å": "Cl1 0.00 0.00 2.99; Si2 -0.74 1.88 2.52; H3 -1.85 2.13 3.48; H4 -1.41 2.00 1.11; Cl5 0.70 3.30 2.95; Ir(s) -0.45 1.88 -0.45"}}, "notes": ["SiH2Cl2* is taken as it lands from the gas, with no full bond from its Si to the slab. A form with one may be much lower, and may be the one in which it lands on another face.", "In RPBE the reactant lies above the free molecule at this structure, so that method's rates here mean little."], "run_times": ["a search for a fragment's poses with the learned potential PET-MAD (101 atoms): 698 s on 16 vCPUs (AMD EPYC).", "a search for a step's saddles with the learned potential PET-MAD (101 atoms): 1,123 s on 16 vCPUs (AMD EPYC).", "rev-vdW-DF2 search for a saddle and its ends in our DFT code, with the learned potential PET-MAD choosing the steps, 2 runs (101 atoms): 277 to 2,020 s each on 16 vCPUs (Intel Xeon).", "rev-vdW-DF2 relaxation of a slab in our DFT code (96 atoms): 55 s on 16 vCPUs (AMD EPYC).", "rev-vdW-DF2 single point on a slab in our DFT code, with a search for lower electronic states, 3 runs (96 to 101 atoms): 29 to 349 s each on 16 vCPUs (AMD EPYC, Intel Xeon).", "r²SCAN+rVV10 single point on a slab in our DFT code, with a search for lower electronic states, 2 runs (96 to 101 atoms): 116 to 417 s each on 16 vCPUs (AMD EPYC, Intel Xeon).", "optB88-vdW single point on a slab in our DFT code, with a search for lower electronic states, 2 runs (96 to 101 atoms): 31 to 45 s each on 16 vCPUs (AMD EPYC).", "RPBE single point on a slab in our DFT code, with a search for lower electronic states, 2 runs (96 to 101 atoms): 21 to 25 s each on 16 vCPUs (AMD EPYC).", "searches for saddles and their ends with a learned potential, and not DFT (101 atoms): 6 s on one shared H100.", "rev-vdW-DF2 force constants of an adsorbate by finite differences in our DFT code (101 atoms): 905 s on 16 vCPUs (AMD EPYC)."]}